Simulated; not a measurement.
{"formula": "Ca2Pd2Pt", "space_group": "Immm", "property": "optical response and colour of a metal", "method": {"name": "r²SCAN", "program": "dft", "known_error": "In our tests on 21 metals, its reflectance near 633 nm missed the measured one by 4 percentage points in the median, but by 19 to 28 in copper, TiN and AuAl₂, and in an earlier test by 38 in VN."}, "notes": ["The spectrum is that of independent particles, without local fields or spin–orbit coupling. The free electrons' damping isn't calculated, but taken as 0.1 eV. The transitions between bands are smeared by 0.1 eV, and their lifetimes, which would smooth peaks and dips, are left out.", "A reflectance is a flat surface's at normal incidence, and the colour is that of its mirror reflection in daylight. They and ε are means over polarisations. The film is free-standing and has that mean ε, and the sunlight is AM1.5G. The sphere is far smaller than the wavelength, and a value for a range is a mean over photon energy. The dip is the lowest clear local minimum from 390 to 750 nm, and its place is only rough.", "The lowest plasmon is taken as the first energy at which ε₁ rises through zero with an ε₂ under 2, or under 5 if that zero is sharp. The strongest peak of energy loss can lie far higher."], "structure": {"cell": {"a": 4.537, "b": 5.426, "c": 8.45}, "sites": [["Ca", "4i", 0, 0, 0.3009], ["Pd", "4g", 0, 0.2574, 0], ["Pt", "2b", 0, 0.5, 0.5]], "relaxed_in": "r²SCAN", "starting_structure": "a calculated one from the Alexandria database"}, "values": {"unscreened_plasma_energy_of_free_electrons_eV": 3.44, "least_unscreened_plasma_energy_over_polarisations_eV": 2.76, "polarisation_of_plasmon_and_onset": "along a", "lowest_plasmon_eV": 7.96, "interband_onset_eV": null, "reflectance_percent": {"450 nm": 50, "550 nm": 44, "633 nm": 44, "650 nm": 45}, "permittivity_at_633_nm": {"ε1": 1.2, "ε2": 11}, "dip_in_reflectance": {"wavelength_nm": 580, "reflectance_percent": 42}, "interband_ε2": {"0.5 eV": 56, "0.75 eV": 38, "1 eV": 24, "1.25 eV": 23, "1.5 eV": 15, "2 eV": 11, "3 eV": 11, "5 eV": 5.5}, "colour_CIELAB": {"L*": 72, "a*": 0, "b*": -6, "C*": 6}, "sunlight_absorbed_by_an_opaque_piece_percent": 48, "daylight_through_a_10_nm_film_percent": 35, "width_of_hyperbolic_range_eV": 0.0, "absorption_of_a_small_sphere_in_water_um2_per_um3": {"400 to 700 nm": 16, "700 to 1350 nm": 6.7}, "mean_interband_ε2_from_800_to_2500_nm": 30}, "ground_state": {"method": "r²SCAN", "program": "dft", "energy_above_hull_meV_per_atom": 31, "magnetic_order": "none"}, "notes_on_the_results": {"notes": ["The free electrons' plasma energy is 3.44 eV (4.0 along a, 3.5 along b and 2.8 along c). The plasmon is given for light polarised along a, where the crystal conducts best. That polarisation's ε₁ first rises through zero at 2.01 eV, but with an ε₂ of 11 that is too damped to count as a plasmon. The lowest zero that is sharp, or has little loss, is the plasmon at 7.96 eV. By axis, the lowest plasmons are: 7.96 eV (a zero at 2.01 eV is too damped) along a, none under 8 eV along b and none under 8 eV (a zero at 1.03 eV is too damped) along c.", "Up to 8 eV, the mean ε₂ of the transitions between bands has a local peak of 15 at 2.5 eV. For light polarised along a, the ε₂ of the transitions between bands is already over 1 at 0.3 eV, the lowest energy that is looked at, so no onset is given. A clear window, in which it stays under 1 just above the plasmon, is looked for only where the plasmon lies under 5 eV.", "At 633 nm, by axis, ε is −1.2 + 11i along a, −4.1 + 15i along b and 8.9 + 6.3i along c. Depending on the polarisation, it reflects 46% along a, 55% along b and 31% along c, a contrast of 25 points by the unrounded values.", "The absorption of a small sphere of it in water has no strong, clear peak between 0.5 and 5 eV, but rises to 103 μm² per μm³ by 5 eV. The sphere's plasmon needs ε₁ near −3.5 and a small ε₂.", "From 1.04 eV to 4.88 eV, ε₁ is negative for one polarisation and positive for another, and that is the widest of several such stretches. But to count as hyperbolic it has to be larger in size than ε₂ in both, and no such range is 0.05 eV wide. Within that stretch it comes nearest at 1.44 eV, where ε is −15 + 19i along a, −7.8 + 24i along b and 5.8 + 5.9i along c."]}, "run_times": {"this_property": ["r²SCAN single point with independent-particle optics (5 atoms, 576 k-points, 288-point k-mesh for the optics, 94 bands, k·p interpolation between the k-points): 59 s on 4 vCPUs (AMD EPYC)."]}}